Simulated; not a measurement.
{"film": "amorphous InGaZnO₄ (cooled at 3 K/ps)", "defect": "one added H", "method": "Plane-wave PAW DFT in VASP 6.6.1, with the potentials In_d, Ga_d_GW, Zn, O and H, at 450 eV, in a periodic amorphous cell of about 72 metal atoms, made self-consistent at the one k-point (¼, ¼, ¼). Each run begins with a rough one in PBEsol, which in a charged cell gives a BRMIX warning, as it starts from neutral atoms. Every run is a single point at a structure that r²SCAN relaxed in our DFT code, in a cell that a learned potential had quenched. A defect's structure is a minimum from a search about one site. It needn't be the lowest there, nor its charge the stable one. The cell has one defect for about 100 O, and a uniform background cancels any charge. Its O are matched to the perfect film's by the least movement, which also names any vacant site, and a distance from the defect is from the nearest of that site and its H. r²SCAN and LAK are meta-GGAs, and HSE06 is a screened hybrid. A quadrupole coupling, as NMR sees it, is C_Q = eQV_zz/h, where V_zz is the largest principal value in size of the electric field gradient at the nucleus, with the atoms at rest and no spin. η is that tensor's asymmetry, from 0 to 1, and near 1 the sign of C_Q means little. Q is 2.85783 for ²H, −25.58 for ¹⁷O, 772 for ¹¹⁵In, 107 for ⁷¹Ga and 122 for ⁶⁷Zn, in mb (Pyykkö, Mol. Phys. 116, 1328, 2018), the last good to 8%. The cores are frozen, so their polarisation is left out. The atoms described are any H, any hydroxyl's O, the nearest metal to any H on metal and, where electrons are trapped, the nearby metal or pair of metals whose spheres gain most s electrons in r²SCAN. Beside an H, those must also match the metals that hold the electrons in our DFT code. If that leaves no O or no metal, the most changed one is added, which is that within 4 Å whose 1s level the defect moves most, up or down. In, Ga and Zn count as bonded to O within 2.65, 2.35 and 2.5 Å, and to H within 2.45, 2.2 and 2.25, and H to O within 1.3.", "film's_making": "The film is modelled by 8 cubic, periodic and stoichiometric cells of 168 atoms, with no surface and no hydrogen of their own. A learned potential cooled each from a melt, at 3 K/ps from 1,900 to 700 K, at no pressure. r²SCAN relaxed the cells to zero pressure, though a cube keeps a shear stress of about 1 GPa, and aged them: it put a vacancy (neutral, and +2) or a proton at each O, or a hydride beside each metal atom, relaxed, undid that and relaxed again, and kept any form that was over 0.04 eV lower with no O–O or metal–metal bond. A wider search can still find lower ones. A sputtered or ALD film isn't made so, and its structure may differ.", "known_errors": "Against PySCF's r²SCAN with all electrons in 11 small molecules, the gradients at In, Ga and Zn were on average 10 to 12% too small with the usual potentials, and 2 to 4% with semicore ones, which free the next s and p shells. With either they were about 4% too small at O, and 3% too large at H. In four cells of amorphous InGaZnO₄, semicore potentials raised In's by 10%, Ga's by 9% and Zn's by 4%. No value here is corrected for that. In five defects' cells with the usual potentials, a cutoff of 600 eV or four k-points moved an element's in r²SCAN by under 1% on average. No larger cell was tried, and no second code has repeated a film.", "lab_check": "Against seven measured couplings of Zn, Ga and O in crystalline oxides and hydroxides, r²SCAN's median miss was 20%, which misses our bar of 15%, LAK's 20% and HSE06's 18%. r²SCAN's were 20 to 26% too small at three Ga, 43% at the one Zn, and up to 17% too large at three O. With semicore potentials, which we tried afterwards, its median miss was 18%. We found none at In or H, or in a film.", "series": "Quadrupole couplings: added H atoms in amorphous InGaZnO₄ (cooled at 3 K/ps)", "cell": {"name": "cell 2, site 92", "atoms_with_no_defect": "In24 Ga24 Zn24 O96", "side_Å": 12.95, "film's_density_g/cm³": 5.88}, "charge": "−1", "hydrogen_is": "H on metal", "atoms_within_4_Å_of_the_defect_or_described_below,_by_their_numbers_in_this_cell,_xyz_in_Å": "H 168: 0.00 0.00 0.00; Ga 25: -0.12 0.90 -1.29; Zn 48: -0.83 -0.20 1.85; O 108: 1.96 -1.26 -0.28; O 72: -0.99 2.39 -0.50; O 92: -2.50 -0.78 -0.32; Ga 41: 2.24 -0.59 1.39; O 103: 0.91 -0.22 2.63; Ga 45: 0.82 -2.63 -0.71; O 148: -1.39 0.45 -2.53; O 83: -2.26 1.01 1.73; Zn 56: -2.76 1.22 -0.14; O 160: 1.19 1.77 -2.16; O 86: -0.31 -2.41 -2.12; Zn 66: 0.29 3.36 0.54; In 23: -2.15 -1.48 -2.21; O 110: 0.21 -3.50 0.76; O 116: -1.99 -1.69 2.51; O 151: 3.35 0.82 1.14", "about_this_form": ["This form came from a search for H on metal, which usually isn't the lowest at this charge: in r²SCAN a hydroxyl beside a metal–metal bond is often lower."], "nuclei": [{"nucleus": "²H of atom 168", "is": "an H on metal", "neighbours_(and_how_many_O_each_metal_has)": "Ga at 1.58 Å (3 O), Zn at 2.04 Å (3 O); nearest O at 2.35 and 2.63 Å", "C_Q_MHz": {"r²SCAN": 0.079, "LAK": 0.082, "HSE06": 0.081}, "η": {"r²SCAN": 0.08, "LAK": 0.09, "HSE06": 0.08}}, {"nucleus": "¹⁷O of atom 108", "is": "the most changed O within 4 Å", "neighbours_(and_how_many_O_each_metal_has)": "Ga at 1.82 Å (4 O), Ga at 1.84 Å (4 O), In at 2.23 Å (6 O)", "from_the_defect_Å": 2.35, "in_the_perfect_film": "Ga at 1.90 Å (4 O), Ga at 1.91 Å (4 O), Ga at 1.92 Å (4 O)", "moved_from_there_Å": 1.43, "in_the_perfect_film_in_r²SCAN": {"C_Q_MHz": 6.29, "η": 0.48}, "C_Q_MHz": {"r²SCAN": 4.37, "LAK": 4.12, "HSE06": 4.55}, "η": {"r²SCAN": 0.61, "LAK": 0.62, "HSE06": 0.59}}, {"nucleus": "⁷¹Ga of atom 25", "is": "the nearest metal to an H on metal", "neighbours": "O at 1.79, 1.83 and 1.89 Å; H at 1.58 Å; nearest metal Zn at 2.90 Å", "from_the_defect_Å": 1.58, "in_the_perfect_film": "O at 1.79, 1.83, 1.90 and 1.91 Å; nearest metal Zn at 2.98 Å", "moved_from_there_Å": 0.22, "in_the_perfect_film_in_r²SCAN": {"C_Q_MHz": -12.2, "η": 1.0}, "C_Q_MHz": {"r²SCAN": 20.9, "LAK": 20.9, "HSE06": 21.6}, "η": {"r²SCAN": 0.88, "LAK": 0.88, "HSE06": 0.87}}], "other_atoms_within_4_Å": {"columns": "the atom (and its neighbours), its distance from the defect in Å, C_Q in MHz in the perfect film in r²SCAN, the same here in r²SCAN, LAK and HSE06, and η here in r²SCAN", "rows": ["Zn 48 (3 O and 1 H, was 4 O) 2.04 32.6 38.0 38.4 38.6 0.73", "O 72 (GaZn3) 2.63 3.22 2.64 2.53 2.65 0.68", "O 92 (In2Zn) 2.64 4.17 4.38 4.06 4.58 0.59", "Ga 41 (4 O) 2.71 -15.1 19.1 19.2 19.8 0.04", "O 103 (GaZn2, was InGaZn2) 2.79 -1.98 3.51 3.25 3.67 0.15", "Ga 45 (4 O) 2.85 -16.4 24.5 24.6 25.5 0.20", "O 148 (In2Ga) 2.92 5.61 5.28 4.89 5.53 0.32", "O 83 (InZn2, was In2Zn2) 3.02 3.48 4.26 3.98 4.45 0.58", "Zn 56 (4 O) 3.02 -19.6 -24.7 -25.2 -25.5 0.80", "O 160 (InGaZn) 3.03 4.48 4.49 4.05 4.76 0.67", "O 86 (In2Ga) 3.22 4.29 4.85 4.43 5.13 0.38", "Zn 66 (4 O) 3.41 -31.6 -32.3 -32.5 -34.0 0.93", "In 23 (4 O) 3.42 -297 -262 -258 -281 0.84", "O 110 (GaZn3) 3.59 -3.18 3.28 3.11 3.40 0.75", "O 116 (In2Zn2) 3.62 -2.40 -2.32 -2.19 -2.41 0.28", "O 151 (InGa2) 3.63 5.38 5.15 4.75 5.39 0.83"]}, "run_times": ["r²SCAN ground state, with core levels and field gradients, in VASP, 2 runs (168 to 169 atoms): 735 to 777 s each on 16 vCPUs (AMD EPYC, Intel Xeon).", "LAK ground state, with core levels and field gradients, in VASP (169 atoms): 661 s on 16 vCPUs (Intel Xeon).", "HSE06 ground state, with core levels and field gradients, in VASP (169 atoms): 1,975 s on 16 vCPUs (Intel Xeon)."]}